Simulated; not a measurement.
{"formula": "La2Rh5SnB2", "space_group": "P4/mbm", "property": "plasma frequency and Fermi velocity", "method": {"name": "r²SCAN", "program": "The DFT code and BoltzTraP2 26.3.1", "known_error": "In our tests on 28 metals, its plasma frequencies missed the measured ones by 13% in the median and were mostly too high, most of all in the magnets Fe and FeSn, at 1.7 and 2.6 times the measured."}, "notes": ["BoltzTraP2 interpolated the bands from 84 irreducible k-points. The sums over the Fermi surface are at 300 K, without spin–orbit coupling. The plasma frequency is Drude's, unscreened. All electrons are taken to have one mean free path λ, which isn't calculated. Correlations that make electrons heavier are left out."], "values": {"plasma_frequency_eV": 4.05, "rms_fermi_velocity_1e5_m_per_s": 5.68, "resistivity_times_mean_free_path_1e-16_ohm_m2": 18.2, "lowest_plasma_frequency_eV": 2.87, "highest_plasma_frequency_eV": 5.72, "resistivity_times_mean_free_path_along_best_axis_1e-16_ohm_m2": 9.33, "resistivity_times_mean_free_path_along_worst_axis_1e-16_ohm_m2": 34.9}, "structure": {"cell": {"a": 9.805, "c": 3.293}, "sites": [["La", "4g", 0.1773, 0.6773, 0], ["Rh", "2c", 0, 0.5, 0.5], ["Rh", "8j", 0.0702, 0.2303, 0.5], ["Sn", "2a", 0, 0, 0], ["B", "4g", 0.3813, 0.8813, 0]], "relaxed_in": "r²SCAN", "starting_structure": "a calculated one from the Alexandria database"}, "ground_state": {"method": "r²SCAN", "program": "dft", "energy_above_hull_meV_per_atom": 50, "magnetic_order": "none"}, "notes_on_the_results": {"notes": ["The plasma frequency is 2.87 eV in the ab plane and 5.72 along c, with a root mean square of 4.05. On their own k-mesh, these sums have 0.31 states per eV and atom at the Fermi level.", "The resistivity times λ is 34.9 × 10⁻¹⁶ Ω m² in the ab plane and 9.33 along c, with a harmonic mean of 18.2."]}, "run_times": {"this_property": ["r²SCAN single point with band energies, 3 runs (20 atoms, 144 k-points): from 20 s (bands at 320 k-points) to 30 s (bands at 84 k-points) on 16 vCPUs, summing to 74 s.", "BoltzTraP2, band interpolation and Boltzmann transport, 2 runs (20 atoms, 11 bands): 4 s (36 irreducible k-points) and 5 s (84 irreducible k-points) on 4 vCPUs (AMD EPYC).", "Together these used 20 vCPU-minutes."]}}